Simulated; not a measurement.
{"formula": "Li3MgNi3O8", "space_group": "P1", "property": "electric field gradients and quadrupole couplings", "method": {"name": "r²SCAN+U (U = 2.4 eV on Ni)", "program": "our DFT code", "known_error": "In our tests on 74 crystals, none a known magnet or with a U, 83 quadrupole couplings lay typically 10% from the measured ones, but small ones can be far off, and in four salts with nearly degenerate d orbitals Fe's Mössbauer splittings were mostly 1.6 to 3 times too large."}, "notes": ["The gradients are for atoms at rest. Vzz is the tensor's principal value of largest size. A coupling is the size of eQVzz/h, for the isotope's tabulated quadrupole moment Q (Stone, IAEA, INDC(NDS)-0833, 2021). A site's number counts its element's sites in the structure's order.", "The gradients are those of the magnetic state, whose order, uneven filling of the orbitals or slight distortion can give a site a gradient or an asymmetry that the structure's symmetry forbids. Where it makes a site's atoms differ, the largest is given. An NQR line leaves out the hyperfine field of that order, which would split it.", "The remaining notes are on the crystal's structure and ground state.", "In our tests on oxides, the gap in r²SCAN with a U missed measured ones by 0.5 eV on average, and was about as often too wide as too narrow.", "r²SCAN+U can choose the wrong magnetic order, or give one to a crystal that really has none."], "caution": "Some of these results are doubtful; see the notes after them.", "values": {"sites": {"Li1": {"Vzz_1e21_V_per_m2": -0.12, "asymmetry": 0.57, "isotope": "7Li", "quadrupole_coupling_size_MHz": 0.116, "highest_NQR_line_MHz": 0.061}, "Li2": {"Vzz_1e21_V_per_m2": -0.11, "asymmetry": 0.51, "isotope": "7Li", "quadrupole_coupling_size_MHz": 0.106, "highest_NQR_line_MHz": 0.055}, "Li3": {"Vzz_1e21_V_per_m2": -0.23, "asymmetry": 0.51, "isotope": "7Li", "quadrupole_coupling_size_MHz": 0.224, "highest_NQR_line_MHz": 0.117}, "Mg": {"Vzz_1e21_V_per_m2": -1.21, "asymmetry": 0.88, "Vzz_axis": "at 33° to its shortest bond (to O)", "isotope": "25Mg", "quadrupole_coupling_size_MHz": 5.82, "highest_NQR_line_MHz": 1.57}, "Ni1": {"Vzz_1e21_V_per_m2": 1.33, "asymmetry": 0.86, "isotope": "61Ni", "quadrupole_coupling_size_MHz": 5.23, "highest_NQR_line_MHz": 2.91}, "Ni2": {"Vzz_1e21_V_per_m2": -3.11, "asymmetry": 0.53, "isotope": "61Ni", "quadrupole_coupling_size_MHz": 12.2, "highest_NQR_line_MHz": 6.36}, "Ni3": {"Vzz_1e21_V_per_m2": -4.98, "asymmetry": 0.38, "isotope": "61Ni", "quadrupole_coupling_size_MHz": 19.5, "highest_NQR_line_MHz": 9.98}, "O1": {"Vzz_1e21_V_per_m2": -14.1, "asymmetry": 0.36, "isotope": "17O", "quadrupole_coupling_size_MHz": 8.76, "highest_NQR_line_MHz": 2.56}, "O2": {"Vzz_1e21_V_per_m2": -14.0, "asymmetry": 0.23, "isotope": "17O", "quadrupole_coupling_size_MHz": 8.67, "highest_NQR_line_MHz": 2.57}, "O3": {"Vzz_1e21_V_per_m2": -8.25, "asymmetry": 0.48, "isotope": "17O", "quadrupole_coupling_size_MHz": 5.11, "highest_NQR_line_MHz": 1.47}, "O4": {"Vzz_1e21_V_per_m2": -11.2, "asymmetry": 0.78, "isotope": "17O", "quadrupole_coupling_size_MHz": 6.96, "highest_NQR_line_MHz": 1.91}, "O5": {"Vzz_1e21_V_per_m2": 11.9, "asymmetry": 0.53, "isotope": "17O", "quadrupole_coupling_size_MHz": 7.39, "highest_NQR_line_MHz": 2.11}, "O6": {"Vzz_1e21_V_per_m2": -4.08, "asymmetry": 0.81, "isotope": "17O", "quadrupole_coupling_size_MHz": 2.53, "highest_NQR_line_MHz": 0.69}, "O7": {"Vzz_1e21_V_per_m2": -13.8, "asymmetry": 0.29, "isotope": "17O", "quadrupole_coupling_size_MHz": 8.52, "highest_NQR_line_MHz": 2.51}, "O8": {"Vzz_1e21_V_per_m2": -13.1, "asymmetry": 0.3, "isotope": "17O", "quadrupole_coupling_size_MHz": 8.14, "highest_NQR_line_MHz": 2.4}}}, "structure": {"cell": {"a": 4.849, "b": 5.031, "c": 5.726, "alpha": 91.28, "beta": 90.82, "gamma": 107.38}, "sites": [["Li", "1a", 0, 0, 0], ["Li", "1a", 0.0139, 0.005, 0.4631], ["Li", "1a", 0.5249, 0.0128, 0.6885], ["Mg", "1a", 0.0167, 0.5107, 0.7216], ["Ni", "1a", 0.014, 0.5024, 0.2241], ["Ni", "1a", 0.5164, 0.5081, 0.4672], ["Ni", "1a", 0.5163, 0.5037, 0.9725], ["O", "1a", 0.2504, 0.7102, 0.9947], ["O", "1a", 0.2559, 0.7157, 0.4632], ["O", "1a", 0.2595, 0.2858, 0.236], ["O", "1a", 0.3099, 0.2907, 0.7068], ["O", "1a", 0.7436, 0.7459, 0.6999], ["O", "1a", 0.7513, 0.7097, 0.227], ["O", "1a", 0.7735, 0.297, 0.4551], ["O", "1a", 0.7803, 0.2948, 0.978]], "relaxed_in": "r²SCAN+U (U = 2.4 eV on Ni)", "starting_structure": "a calculated one from the Materials Project"}, "ground_state": {"method": "r²SCAN+U", "program": "our DFT code", "energy_above_hull_meV_per_atom": 73, "magnetic_order": "ferromagnetic", "kind_of_order_is_decided_in_this_method": false}, "notes_on_the_results": {"notes": ["The gradient at Ni1, Ni2 and Ni3 is less sure than the known error says. In our repeats of gradients over 0.3 × 10²¹ V/m² that passed our other checks, our DFT code's and VASP's sizes differed by over a quarter at 17 of 48 sites of Ni and 12 of 44 of Ir, against 4% of all others.", "Where the asymmetry is near 1, Vzz's sign and axis say little.", "The remaining notes are on the crystal's structure and ground state.", "The magnetic order is undecided, since the lowest states are too close to rank with confidence.", "The gap depends on the order: in r²SCAN+U and on the same k-points, another state, with opposed spins and no net moment, has a gap that is 0.06 eV wider.", "The electrons with a U may settle in several states, and this is the lowest that a search found in this cell."]}, "run_times": {"this_property": ["Our DFT code, r²SCAN+U single point with electric field gradients (15 atoms, 320 k-points, spin-polarised): 2.1 min on 16 vCPUs (Intel Xeon)."]}}